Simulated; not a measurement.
{"formula": "W4Co2C", "space_group": "Fd-3m", "property": "plasma frequency and Fermi velocity", "method": {"name": "r²SCAN", "program": "The DFT code and BoltzTraP2 26.3.1", "known_error": "In our tests on 28 metals, its plasma frequencies missed the measured ones by 13% in the median and were mostly too high, most of all in the magnets Fe and FeSn, at 1.7 and 2.6 times the measured."}, "notes": ["BoltzTraP2 interpolated the bands from 165 irreducible k-points. The sums over the Fermi surface are at 300 K, without spin–orbit coupling. The plasma frequency is Drude's, unscreened. All electrons are taken to have one mean free path λ, which isn't calculated. Correlations that make electrons heavier are left out.", "These are the figures of the magnetic order that is given, and can change much with that order.", "The remaining notes are on the crystal's structure and ground state.", "r²SCAN puts the magnetic metals Cr, Fe and Co too low in energy beside many of their compounds, so one that has been made can seem unstable, most of all where that element is among its competing phases.", "r²SCAN can give a metal moments that are too large, or that the real one lacks, and can choose the wrong order."], "structure": {"origin_choice": 2, "cell": {"a": 11.253}, "sites": [["W", "16c", 0, 0, 0], ["W", "48f", 0.4347, 0.125, 0.125], ["Co", "32e", 0.206, 0.206, 0.206], ["C", "16d", 0.5, 0.5, 0.5]], "relaxed_in": "r²SCAN", "starting_structure": "a calculated one from the Materials Project"}, "values": {"plasma_frequency_eV": 2.82, "rms_fermi_velocity_1e5_m_per_s": 3.03, "resistivity_times_mean_free_path_1e-16_ohm_m2": 20.6, "spin_polarisation_of_current_percent": 59}, "ground_state": {"method": "r²SCAN", "program": "dft", "energy_above_hull_meV_per_atom": 50, "magnetic_order": "ferromagnetic"}, "notes_on_the_results": {"notes": ["The mean plasma frequency is 2.52 eV for the majority spin and 1.27 eV for the minority spin, which add in squares. In these sums the two spins have 0.29 and 0.13 states per eV and atom, with root-mean-square velocities of 3.27 and 2.45 × 10⁵ m/s. With one relaxation time, the current's spin polarisation is 59%, in favour of the majority spin."]}, "run_times": {"this_property": ["r²SCAN single point with band energies, 10 runs (28 atoms, 8×8×8 k-mesh, spin-polarised): from 39 s (bands at 16 k-points) to 1.8 min (bands at 165 k-points) on 16 vCPUs (AMD EPYC), summing to 13 min.", "BoltzTraP2, band interpolation and Boltzmann transport, 4 runs (28 atoms): from 5 s (28 bands, 16 irreducible k-points) to 8 s (30 bands, 165 irreducible k-points) on 4 vCPUs (AMD EPYC), summing to 24 s.", "Together these used 3.5 vCPU-hours."]}}